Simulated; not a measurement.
{"formula": "Sr3Sc4O9", "space_group": "R3", "property": "surface energy and band edges", "of": {"face": "(0 1 -1 2)", "terminations": ["SrO, with O at 0.60 Å beneath it as cut", "O, with Sr at 0.21 Å and Sc at 0.87 Å beneath it as cut"]}, "method": {"name": "r²SCAN on a slab", "program": "dft"}, "notes": ["Those differ slightly, which adds to the error of any difference between the runs, and can by itself fail a check.", "The slab's two sides differ, so its energy and stress are their means, and any pair of numbers is in the order of the terminations.", "The slab is bare and stoichiometric. A learned potential (PET-OMat) chose its cut.", "The remaining notes are on the crystal's structure and ground state.", "The gap in r²SCAN is typically 20 to 30% too narrow, by our tests."], "caution": "Some of these results are doubtful; see the notes after them.", "values": {"mean_surface_energy_J_per_m2": null, "ionisation_energy_eV": null, "electron_affinity_eV": null}, "structure": {"cell": {"a": 5.671, "c": 23.6}, "sites": [["Sr", "3a", 0, 0, 0], ["Sr", "3a", 0, 0, 0.1686], ["Sr", "3a", 0, 0, 0.5774], ["Sc", "3a", 0, 0, 0.3029], ["Sc", "3a", 0, 0, 0.4276], ["Sc", "3a", 0, 0, 0.7415], ["Sc", "3a", 0, 0, 0.8669], ["O", "9b", 0.0127, 0.5733, 0.0294], ["O", "9b", 0.1068, 0.3347, 0.9182], ["O", "9b", 0.1151, 0.7735, 0.4763]], "relaxed_in": "r²SCAN", "starting_structure": "a calculated one from the Alexandria database", "slab": {"atoms": 80, "thickness_A": 22.7, "surface_cell": {"a": 5.67, "b": 8.52, "gamma": 90.0}}}, "ground_state": {"method": "r²SCAN", "program": "dft", "energy_above_hull_meV_per_atom": 39, "magnetic_order": "none"}, "notes_on_the_results": {"notes": ["As cut, the slab has an electric field inside, from a polar cut or from charge that passes between its sides, and it wasn't relaxed. Another termination of this face needn't have one. Such a field tilts a slab's levels, and makes its energy depend on its thickness. So its figures are unreliable, and none is given as a value.", "The cut breaks 12.4 Sr–O (2.50 to 2.93 Å) and 6.2 Sc–O (2.05 to 2.07 Å) bonds per nm², besides 8.3 Sr–O (3.18 to 3.30 Å) contacts, for the two new faces together."], "on_the_method": {"known_error": "None applies, since it gives no value."}}, "run_times": {"this_property": ["The learned potential PET-OMat, first guess at the structure, which DFT may not use (16 atoms): 7 s on 4 vCPUs (Intel Xeon).", "The learned potential PET-OMat, screening and relaxations of candidate slabs, 6 runs (at most 128 atoms): from 2.1 min (1 face) to 7.5 min (14 faces) on 16 vCPUs, summing to 22 min.", "r²SCAN single point, 22 runs: from 14 s (32 atoms, 32 k-points) to 12 min (144 atoms, 30 k-points, cell with vacuum) on 16 vCPUs (AMD EPYC), summing to 53 min.", "r²SCAN single point, 6 runs (16 atoms): from 12 s (4×4×4 k-mesh) to 25 s (64 k-points) on 4 vCPUs, summing to 2.1 min.", "r²SCAN single point (192 atoms, 25 k-points, cell with vacuum): 9.1 min on 32 vCPUs (AMD EPYC).", "r²SCAN single point, 2 runs (48 atoms, cell with vacuum): 28 s (16 k-points) and 97 s (100 k-points) on 16 vCPUs (AMD EPYC).", "r²SCAN relaxation in a fixed cell, 4 runs (6 k-points, cell with vacuum): from 49 s (48 atoms, 7 steps) to 78 s (80 atoms, 8 steps) on 16 vCPUs (AMD EPYC), summing to 4.2 min.", "r²SCAN single point with band energies, 2 runs (80 atoms, 8 k-points, bands at 22 k-points, cell with vacuum): 2.0 to 2.5 min each on 16 vCPUs (AMD EPYC).", "r²SCAN single point with band energies, 2 runs (16 atoms, bands at 1 k-point): 7 s (25 k-points) and 9 s (32 k-points) on 4 vCPUs (AMD EPYC).", "HSE06 single point with band energies (16 atoms, 25 k-points, bands at 4 k-points): 15 s on 16 vCPUs (AMD EPYC).", "HSE06 single point (48 atoms, 6 k-points, cell with vacuum): 13 min on 16 vCPUs (AMD EPYC).", "Together these used 31 vCPU-hours.", "These runs were for 10 cuts of its faces together."]}}